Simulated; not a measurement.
{"formula": "Mn5Ga2B2", "space_group": "Cmce", "property": "surface energy and work function", "of": {"face": "(0 0 1)", "terminations": ["MnGa2, with B at 0.64 Å beneath it as cut", "B, with 2 Mn at 0.35 Å beneath it as cut"]}, "method": {"name": "r²SCAN on a slab", "program": "dft", "known_error": "In our r²SCAN tests on four faces of Fe and Ni, work functions were 0.25 to 1.0 eV too low, and Fe's mean surface energy matched measurement; other magnets' are untested."}, "notes": ["The slab was started in the crystal's magnetic order, and no other was tried at the face.", "The surface stress is rough: in our test on one face of a metal, it went from 0.8 to 1.9 N/m with the mesh and the thickness.", "The moments are sizes, for each element's outermost atoms, however deep those lie. Each is within a sphere whose radius is about 0.4 of its atom's shortest bond, so a change in that bond at the face changes the value by that alone.", "The cut breaks 26.7 Mn–Mn (2.48 to 2.88 Å), 16.0 Mn–B (2.21 to 2.24 Å), 16.0 Mn–Ga (2.58 to 2.66 Å), 5.3 Ga–Ga (2.80 Å) and 2.7 B–B (1.81 Å) bonds per nm², for the two new faces together.", "The slab's two sides differ, so its energy and stress are their means, and any pair of numbers is in the order of the terminations.", "The slab is bare and stoichiometric. A learned potential (PET-OMat) chose its cut and starting positions, from which r²SCAN relaxed it, with its middle held. A reconstruction may have been missed, and no other thickness was tried.", "The remaining notes are on the crystal's structure and ground state.", "r²SCAN can give a metal moments that are too large, or that the real one lacks, and can choose the wrong order."], "values": {"mean_surface_energy_J_per_m2": 2.06, "work_function_eV": [3.99, 4.38], "mean_tensile_surface_stress_averaged_over_directions_N_per_m": 1.3, "outer_atoms_move_out_from_slab_middle_A": [{"Mn": 0.25, "Ga": -0.12}, {"B": -0.13}], "moment_within_spheres_of_topmost_atoms_μB": [{"Mn": 3.94}, {"Mn": 3.54}], "their_moment_within_spheres_in_the_crystal_μB": [{"Mn": 1.14}, {"Mn": 2.79}]}, "structure": {"cell": {"a": 13.478, "b": 5.558, "c": 5.52}, "sites": [["Mn", "4a", 0, 0, 0], ["Mn", "16g", 0.1073, 0.1759, 0.3193], ["Ga", "8d", 0.2321, 0, 0], ["B", "8f", 0, 0.1141, 0.6164]], "relaxed_in": "r²SCAN", "starting_structure": "a calculated one from the Alexandria database", "slab": {"atoms": 72, "thickness_A": 11.0, "surface_cell": {"a": 5.56, "b": 13.48, "gamma": 90.0}}}, "ground_state": {"method": "r²SCAN", "program": "dft", "energy_above_hull_meV_per_atom": 91, "magnetic_order": "antiferromagnetic"}, "notes_on_the_results": {"notes": ["Another cut of this face gives 2.04 J/m²."]}, "run_times": {"this_property": ["The learned potential PET-OMat, first guess at the structure, which DFT may not use (36 atoms): 10 s on 4 vCPUs (AMD EPYC).", "The learned potential PET-OMat, screening and relaxations of candidate slabs, 4 runs: from 68 s (at most 96 atoms, 1 face) to 5.0 min (at most 117 atoms, 5 faces) on 16 vCPUs, summing to 10 min.", "r²SCAN relaxation in a fixed cell (36 atoms, 49 k-points, spin-polarised, cell with vacuum, 5 steps): 53 s on 16 vCPUs (Intel Xeon 6975P-C).", "r²SCAN single point (36 atoms, 100 k-points, spin-polarised, cell with vacuum): 2.9 min on 16 vCPUs (AMD EPYC).", "r²SCAN single point (36 atoms, 500 k-points, spin-polarised): 5 s on one H100 GPU.", "r²SCAN relaxation in a fixed cell, 4 runs (72 atoms, 21 k-points, spin-polarised, cell with vacuum): from 7.8 min to 16 min (both of those: 6 steps) on 16 vCPUs (Intel Xeon), summing to 50 min.", "r²SCAN single point, 6 runs (spin-polarised): from 81 s (36 atoms, 600 k-points) to 21 min (72 atoms, 40 k-points, cell with vacuum) on 16 vCPUs (Intel Xeon), summing to 40 min.", "Together these used 28 vCPU-hours and 5 s of an H100.", "These runs were for 5 cuts of its faces together."]}}